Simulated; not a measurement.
{"formula": "HgCdO2", "space_group": "R-3m", "property": "point defect", "of": {"defect": "Hg vacancy"}, "method": {"name": "r²SCAN supercell at one k-point, searched from several starting structures in PBEsol, corrected for its size, and set against HSE06's band edges", "program": "VASP 6.6.1, with our DFT code for the band edges and the permittivity, and pydefect 0.10.1 for the correction"}, "notes": ["Charges from +2 to −2 were calculated, in a supercell of 48 atoms whose images lie 9.6 Å apart. There, at one mean-value k-point, away from Γ, VASP relaxed 25 defect structures with PBEsol, and then, with r²SCAN, the best at each charge that the defect held. A relaxation stops, often at its first step in the second functional, once it is predicted to gain under 4 meV more in the first or 8 meV in the second, and that gain is counted. One that runs out of steps may have up to 50 meV left. The size correction (after Kumagai and Oba) uses a static permittivity of 7.4 to 10.5 by axis.", "The remaining notes are on the crystal's structure and ground state.", "The gap of an oxide of Zn, Cd, In or tetravalent Sn in r²SCAN is often half the real one."], "caution": "Some of these results are doubtful; see the notes after them.", "structure": {"cell": {"a": 3.49, "c": 18.682}, "sites": [["Hg", "3a", 0, 0, 0], ["Cd", "3b", 0, 0, 0.5], ["O", "6c", 0, 0, 0.1057]], "relaxed_in": "r²SCAN", "starting_structure": "a calculated one from the Materials Project"}, "values": {"host_band_gap_eV": 1.92, "stable_charges": [2, 1, -2], "further_charges_may_be_stable": true, "transition_levels": [{"charges": "+2/+1", "above_valence_band_eV": 0.47, "below_conduction_band_eV": 1.45}, {"charges": "+1/-2", "above_valence_band_eV": 1.76, "below_conduction_band_eV": 0.16}], "formation_energy_with_fermi_level_at_valence_band_top_eV": {"+2": 0.5, "+1": 0.97, "0": 2.78, "-1": 4.55, "-2": 6.24}, "formation_energy_with_fermi_level_in_mid_gap_eV": 1.93, "growth_for_these_energies": {"chemical_potentials_from_elements_at_0_K_eV": {"Hg": 0.0}, "in_equilibrium_with": ["elemental Hg", "solid CdO from the Materials Project"]}, "unpaired_electrons": {"+2": 2, "+1": 1, "-2": 0}, "capture_of_a_carrier": {"charge_before": 2, "captures": "electron", "zero_phonon_line_eV": 1.45, "relaxation_energy_eV": null, "mean_phonon_energy_meV": null, "huang_rhys_factor": null, "classical_barrier_to_nonradiative_capture_eV": null, "emission_peak_if_radiative_eV": null, "emission_width_at_300_K_eV": null}}, "ground_state": {"method": "r²SCAN", "program": "our DFT code", "energy_above_hull_meV_per_atom": 0, "magnetic_order": "none"}, "notes_on_the_results": {"notes": ["Aligned by the mean electrostatic potential, HSE06's valence-band top lies 0.70 eV below r²SCAN's, and its conduction-band bottom 0.35 eV above r²SCAN's, whose gap is 0.87 eV with the supercell's settings. These values leave out spin–orbit coupling, which widens the ground state's gap by 0.04 eV. Unless it is said below, a deep level stays put while those edges move, so its depth changes by that edge's shift.", "The level (+1/−2) takes more than one electron at once, but there the charge 0 lies 0.05 eV higher and −1 lies 0.07 eV higher, so near that a negative U isn't shown.", "At a charge of −2, its 2 nearest O (at first 1.97 Å away) move about 0.05 Å inwards. At a charge of +1, with one unpaired electron and 94% of the atoms' spin on two O, one O atom nearby moves 2.5 Å, into the empty site, and then has 1 O at 1.36 Å. At a charge of +2, with two unpaired electrons and 88% of the atoms' spin on two O, one O atom nearby moves 2.4 Å, into the empty site, and then has 1 O at 1.23 Å.", "At a charge of 0 it or the atoms near it can rearrange, but the best such structure that was found misses being stable by 0.05 eV where it comes nearest: one O atom nearby moves 2.5 Å, into the empty site, and then has 1 O at 1.47 Å.", "By these energies the crystal can't form from O₂ at 1000 K and 1 bar (−1.10 eV for O), so the growth that needs the least of that gas is taken, whether or not it is the best.", "At a charge of +2 the defect can capture an electron from the conduction-band bottom, which frees 1.45 eV. The energy that the atoms then give to phonons is uncertain, since before they move the captured carrier may lie partly in a band, so it isn't given, and nor is what follows from it. Any error in HSE06's gap passes into these energies.", "At a charge of 0 or above, the vacancy's holes can bond the anions around it in many ways. So further starting structures brought those anions together, or moved one towards the empty site. The most promising new structures, if any, were also relaxed in r²SCAN, and count where it finds them clearly lower. A still lower one isn't ruled out. That near the conduction-band bottom, and at so high a charge, (+1/−2) may not lie in the gap at all, given the error of the correction for the cell's size.", "The level (+2/+1) lies inside r²SCAN's own valence band, and would leave the gap if it moved with that edge to HSE06's. Each charge's spin was chosen at a k-point that splits degenerate levels, and in PBEsol unless another came close there, so a higher one may be the true one. Only the nearest neighbours are listed, so longer bonds may be left out."], "on_the_method": {"known_error": "This sort of defect wasn't checked systematically, but donors' levels deeper than 0.1 eV were 0.4 eV from measured ones on average, and anion vacancies' 0.6 eV; formation energies were 0.5 eV off for Schottky and Frenkel pairs, nearly all in halides, and a like calculation of neutral oxygen vacancies was 0.8 eV off."}}, "run_times": {"this_property": ["Our DFT code, HSE06 single point (4 atoms, 256 k-points): 15 s on 16 vCPUs (AMD EPYC).", "Our DFT code, r²SCAN single point with band energies (4 atoms, 432 k-points, bands at 4 k-points): 5 s on 4 vCPUs (AMD EPYC).", "Our DFT code, r²SCAN DFPT Γ-point phonons, permittivity and Born charges with their ground state (4 atoms, 432 k-points, 1,372-point k-mesh for the density and further k-points of its own for the field's response): 41 s on 16 vCPUs (AMD EPYC).", "pydefect, finite-size charge corrections, 27 runs: 2 to 5 s each on 4 vCPUs (AMD EPYC), summing to 62 s.", "Its runs, timed or not, include those on the perfect crystal, and any on an element, but not those behind its hull of competing phases."]}}